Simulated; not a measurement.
{"formula": "CuSe2Cl", "space_group": "P2_1/c", "property": "relaxed structure and formation energy", "method": {"name": "r²SCAN+rVV10", "program": "dft", "known_error": "On layered crystals in our tests, it missed measured formation enthalpies by 0.08 eV per atom and volumes by 1.9% on average. Its competing phases and elements may have used one too. Put on one zero, their energies agreed within 0.13 meV per atom in nine of ten, but about one magnetic run in fifty ended in another state."}, "notes": ["A learned potential took the relaxation's first steps, and DFT finished it. No distortion of lower symmetry was looked for, except any that an order of spins or orbitals brings, so the crystal may be unstable against one.", "The hull is built from a list of measured and predicted phases of these elements, in the same method. Most of those were relaxed by a learned potential and then loosely by DFT, which in a few left the potential's cell as it was.", "In our tests the cohesive energies of 22 transition metals missed by 0.4 eV per atom on average, and a compound carries its elements' errors in proportion.", "A label such as Se1 counts that element's sites, in the structure's order.", "The formation energy is relative to fcc Cu, trigonal Se and Cl₂ molecules.", "Our list of phases has no other structure of this formula, so none was compared.", "r²SCAN binds monovalent Cu in halides too weakly against divalent Cu and the metal, by 0.3 to 0.5 eV for each Cu atom in our tests against measurement. So it makes the real CuCl, CuBr and CuI unstable, and halides with less Cu too stable.", "r²SCAN+rVV10 puts Cu's and Ag's filled d levels too high, so such a compound's gap is typically 0.6 to 1.1 eV too narrow, and can close."], "values": {"formation_energy_eV_per_atom": -0.38, "energy_above_hull_meV_per_atom": 0, "cohesive_energy_eV_per_atom": 3.09, "band_gap_eV": 0.71, "gap_is_direct": false, "least_direct_gap_eV": 0.84, "density_g_per_cm3": 4.58, "volume_Å3_per_atom": 23.27, "magnetic_order": "none", "dimensions_of_bonding": 2, "is_polar": false, "nearest_neighbours_Å": {"Cu–Cl": 2.29, "Se–Se": 2.3}, "neighbours": {"Cu": "2 Cl at 2.29 Å and 2 Se at 2.35 Å [CuCl₂Se₂ tetrahedron, angles 105 to 118°]", "Se1": "2 Se at 2.30 and 2.53 Å and 1 Cu at 2.35 Å", "Se2": "2 Se at 2.30 and 2.53 Å and 1 Cu at 2.35 Å", "Cl": "2 Cu at 2.29 Å (106° apart)"}, "shortest_distances_of_other_pairs_Å": {"Cu–Cu": 3.65}, "lowest_mixture_of_other_formulas": [{"formula": "CuCl2", "space_group": "C2/m", "share_of_atoms": 0.375, "formation_energy_eV_per_atom": -0.804, "structure_is_from": "the Materials Project"}, {"formula": "CuSe2", "space_group": "Pnnm", "share_of_atoms": 0.375, "formation_energy_eV_per_atom": -0.147, "structure_is_from": "the Materials Project"}, {"formula": "Se", "share_of_atoms": 0.25}], "energy_above_that_mixture_meV_per_atom": -23}, "measured": ["Measured: band gap 1.45 eV.", "Measured: optical gap 1.6 eV (single crystal, 298 K, spectral reflectance)."], "structure": {"cell": {"a": 7.678, "b": 4.799, "c": 11.316, "beta": 116.76}, "sites": [["Cu", "4e", 0.1773, 0.1661, 0.2478], ["Se", "4e", 0.2948, -0.0004, 0.6494], ["Se", "4e", 0.4231, 0.6716, 0.846], ["Cl", "4e", 0.0943, 0.0828, 0.8872]], "relaxed_in": "r²SCAN+rVV10", "before_relaxation": {"source": "a calculated one from the Materials Project", "space_group": "P2_1/c", "cell": {"a": 7.708, "b": 4.874, "c": 11.598, "beta": 114.81}, "sites": [["Cu", "4e", 0.1764, 0.1383, 0.2476], ["Se", "4e", 0.3019, 0.0296, 0.655], ["Se", "4e", 0.4191, 0.6924, 0.8423], ["Cl", "4e", 0.0859, 0.1099, 0.8808]]}}, "notes_on_the_results": {"notes": ["Through its 2 Se and 2 Cl, Cu shares corners with 2 Cu (Cu–Cl–Cu 106°).", "The strongest bonds, judged by their lengths, form layers, and the shortest contact between those is Se–Cl at 3.33 Å.", "No moments survive from a start with parallel spins.", "The band gap is indirect, from a point near k = (0.45, 0, −0.7) to Γ. The least direct gap lies at Γ. Here k is in the reciprocal axes of the conventional cell."]}, "run_times": {"relaxation_and_ground_state": ["r²SCAN+rVV10 single point (16 atoms, 24 k-points, spin-polarised): 23 s on 4 vCPUs (AMD EPYC).", "r²SCAN+rVV10 single point (16 atoms, 128 k-points): 16 s on 16 vCPUs (AMD EPYC).", "r²SCAN+rVV10 relaxation, 3 runs (16 atoms): from 12 s (96 k-points, 2 steps) to 28 s (50 k-points, 10 steps) on 16 vCPUs (AMD EPYC), summing to 57 s.", "r²SCAN+rVV10 single point with band energies, 3 runs (16 atoms, 72 k-points): from 10 s (bands at 10 k-points) to 22 s (bands at 120 k-points) on 16 vCPUs (AMD EPYC), summing to 43 s.", "Together these used 32 vCPU-minutes."]}}